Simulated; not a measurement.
{"formula": "Cr2Ni9Ge", "space_group": "P4/mmm", "property": "magnetocrystalline anisotropy and orbital moments", "method": {"name": "r²SCAN with spin–orbit coupling, in the projected form, by second variation, summed by tetrahedra", "program": "dft", "known_error": "On 20 ferromagnetic metals in our tests, given their measured structures and orders, it had the measured easy direction for 16 and the anisotropy constant within a factor of two for 10, but another order can reverse its sign. r²SCAN has no unique form for spins that can tilt. On 60 random magnets with small cells, in the DFT code but with smearing, older PAW data and coarser k-meshes, the spin–orbit part in its multicollinear form, which we trust less, differed from the projected form's by a median of 21%, and had the other sign for 6. In the projected form, second variation came within 10% of self-consistent runs for 56 of the 58 of those that had both."}, "notes": ["The anisotropy field is 2K/M, the magnetic hardness is √(K/μ₀M²), and the bound on the energy product is for a coercivity as large as that field.", "The anisotropy is for 0 K, and includes the dipolar energy. We haven't tested the orbital moments against measurements.", "An element's sites are numbered as they come in the structure.", "The remaining notes are on the crystal's structure and ground state.", "r²SCAN puts the magnetic metals Cr, Fe and Co too low in energy beside many of their compounds, so one that has been made can seem unstable, most of all where that element is among its competing phases.", "r²SCAN can give a metal moments that are too large, or that the real one lacks, and can choose the wrong order."], "values": {"anisotropy_constant_MJ_per_m3": 0.17, "anisotropy_energy_meV_per_magnetic_atom": 0.069, "easy_axis": "c", "direction_is_clear_of_the_k_point_error": true, "anisotropy_field_T": 0.85, "magnetic_hardness_parameter": 0.93, "bound_on_the_energy_product_kJ_per_m3": 49, "spin_magnetisation_T": 0.5, "orbital_moments_μB": {"spins along c": {"Cr": 0.007, "Ni1": 0.007, "Ni2": 0.025, "Ni3": -0.014, "Ni4": 0.002}, "spins along a": {"Cr": 0.006, "Ni1": 0.013, "Ni2": 0.022, "Ni3": -0.007, "Ni4": 0.0}}}, "structure": {"cell": {"a": 3.53, "c": 10.583}, "sites": [["Cr", "2g", 0, 0, 0.334], ["Ni", "1c", 0.5, 0.5, 0], ["Ni", "2e", 0, 0.5, 0.5], ["Ni", "2h", 0.5, 0.5, 0.3323], ["Ni", "4i", 0, 0.5, 0.1662], ["Ge", "1a", 0, 0, 0]], "relaxed_in": "r²SCAN", "starting_structure": "a calculated one from the Alexandria database"}, "ground_state": {"method": "r²SCAN", "program": "dft", "energy_above_hull_meV_per_atom": 22, "magnetic_order": "ferromagnetic"}, "notes_on_the_results": {"notes": ["Spin–orbit coupling is added to the collinear state by second variation. In r²SCAN the spin moments within atomic spheres are Cr 2.52, Ni1 0.18, Ni2 −0.15, Ni4 0.11 μB.", "The easy axis is c. Spins at right angles to it, along a, cost 0.069 meV per magnetic atom more, so K = 0.168 MJ/m³, to within about 0.038 from the k-points and how they are summed.", "In meV per magnetic atom, the energy along a less that along c is made of +0.092 from spin–orbit coupling in second variation with smearing, −0.006 from removing the smearing and −0.018 from the dipolar fields between the atoms (without a sample's shape). Half the change in each element's spin–orbit energy is Cr −0.007, Ni +0.102, Ge +0.000. That splits what two elements cause together equally between them, and would add up to the first part if second order were exact.", "Orbital moments are means over a site's atoms, projected on orthogonalised (Löwdin) atomic orbitals, in second variation, and positive where parallel to the atom's spin.", "The dipolar part is summed over the spin density of the run without spin–orbit coupling. It leaves out each atom's field on itself, taking an atom to be all the points that lie nearest to it. With touching spheres as the atoms, it would be −0.017 meV per magnetic atom, in place of −0.018.", "In its projected form, r²SCAN sees the spin density only along the direction that is being tested, so a tilt of the spins away from that direction has no exchange field.", "The finest k-mesh has 2,304 points. The directions' energies are summed on it by tetrahedra, which have no smearing but converge more slowly with the k-mesh. The density, the spin and orbital moments and the elements' shares have a Gaussian smearing of 0.1 eV. The PAW data and the cutoff, of 528 eV, are the defaults of the DFT code."]}, "run_times": {"this_property": ["r²SCAN single point (12 atoms, 288 k-points, spin-polarised): 36 s on 4 vCPUs (Intel Xeon).", "NumPy and SciPy, dipolar sum over the spin density: 6 s on 4 vCPUs (Intel Xeon).", "r²SCAN single point with force-theorem magnetic anisotropy, continued from the converged state (12 atoms, 288 k-points, 2,304-point k-mesh for the non-self-consistent bands, spin-polarised): 5.3 min on 4 vCPUs (Intel Xeon).", "Together these used 24 vCPU-minutes."]}}